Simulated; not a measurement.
{"formula": "InSb", "space_group": "F-43m", "property": "point defect", "of": {"defect": "Co on In's site"}, "method": {"name": "HSE06 supercell at one k-point, with the atoms relaxed from where r²SCAN+rVV10 left them after a search in PBEsol, and corrected for its size, with r²SCAN+rVV10's changes of energy in a larger supercell of 128 atoms", "program": "VASP 6.6.1, with our DFT code for the band gap and the permittivities, our DFT code for the step to the valence-band top, and pydefect 0.10.1 for the correction", "known_error": "Twelve levels of V to Ni in five semiconductors, none an oxide or halide, lay 0.2 eV too near the valence band on average and up to 0.75; those tests had no larger supercell and no relaxation in the hybrid. Any check of this hybrid's levels against measurement, here or in the notes, used r²SCAN's step from the supercell's highest filled level to the valence-band top. None was repeated with the hybrid's own step, which is used here. That step is calculated in our DFT code, and is taken to be the same in VASP."}, "notes": ["Charges from +2 to −4 were calculated, in a supercell of 54 atoms whose images lie 13.8 Å apart. There, at one mean-value k-point, away from Γ, VASP relaxed 32 defect structures with PBEsol, and then, with r²SCAN+rVV10, the best at each charge that the defect held. A relaxation stops, often at its first step in the second functional, once it is predicted to gain under 4 meV more in the first or 8 meV in the second, and that gain is counted. One that runs out of steps may have up to 50 meV left. The size correction (after Kumagai and Oba) uses a static permittivity of 16.0, from our DFT code's perturbation theory with r²SCAN. That functional gives this crystal a direct gap of only 0.12 eV, so the permittivity is a rough one, from a coarse k-mesh that avoids the points of high symmetry.", "Where Co has a partly filled d or f shell, its levels are less sure, since its starting structures and spins are r²SCAN's, and a hybrid too can misplace such a shell.", "An electron that might trap itself beside it wasn't sought. Only the nearest neighbours are listed, so longer bonds may be left out.", "The remaining notes are on the crystal's structure and ground state.", "With spin–orbit coupling a gap in r²SCAN+rVV10 is usually too narrow, so it needn't be nearer the real one than the gap without."], "caution": "Some of these results are doubtful; see the notes after them.", "values": {"host_band_gap_eV": 0.36, "stable_charges": [0, -1], "further_charges_may_be_stable": true, "transition_levels": [{"charges": "0/-1", "above_valence_band_eV": null, "below_conduction_band_eV": null}]}, "structure": {"cell": {"a": 6.521}, "sites": [["In", "4a", 0, 0, 0], ["Sb", "4c", 0.25, 0.25, 0.25]], "relaxed_in": "r²SCAN+rVV10", "starting_structure": "a measured one from the Crystallography Open Database"}, "ground_state": {"method": "r²SCAN+rVV10", "program": "our DFT code", "energy_above_hull_meV_per_atom": 0, "magnetic_order": "none"}, "notes_on_the_results": {"notes": ["VASP then relaxed the perfect cell and seven of the defect's structures in HSE06, on the same lattice but without dispersion forces. The perfect cell's atoms hardly moved. The valence-band top is the perfect cell's highest level, moved by HSE06's own step from its k-point to the true top, and the gap of 0.4 eV is HSE06's by our DFT code. Spin–orbit coupling is left out, and may narrow that gap by up to a few tenths of an eV. The step from the perfect cell's highest filled level to the valence-band top is 0.17 eV, by two HSE06 runs in our DFT code on r²SCAN+rVV10's structures: the perfect supercell at its one k-point, and the crystal's own cell on a k-mesh. Having only one k-point shifts that level, usually downwards through the exact exchange, and counting the step from it cancels that error.", "With r²SCAN+rVV10, VASP also relaxed the states that are stable or nearly so in a larger supercell, of 128 atoms whose images lie 18.4 Å apart, and corrected them likewise. That changed their energies by −0.02 eV at −1. HSE06 wasn't run in that cell, and its energies at those charges are given the same changes.", "As the Fermi level rises through the gap, the defect's charge goes from 0 to −1. (0/−1) isn't settled: at a charge of 0, a further hole may well be held like the one before it, but this method can't show by how much. It isn't known whether the defect can turn positive.", "Counting from the valence-band top, the study from r²SCAN+rVV10's energies, in the same gap, has (0/−1) not settled.", "At a charge of −1, with three unpaired electrons and 93% of the atoms' spin on one Co, it has 4 Sb at 2.65 Å, where In had 4 Sb at 2.82 Å.", "At a charge of −3 the run of a structure that isn't among the stable ones in r²SCAN didn't finish soundly, and is left out.", "The defect's own relaxation in HSE06 gained 0.06 eV at +2, 0.07 eV at 0, 0.13 eV at −1, 0.04 eV at −2 and 0.00 eV at −4.", "These further numbers aren't settled. Another state at a charge of 0 isn't counted, since some of the charge is in a band. If it is counted, then by HSE06's own states, at +2, 0, −1, −2 and −4, (0/−1) lies 0.07 eV above the valence-band top. The energy of so spread a hole depends on the cell. At its one k-point, the perfect crystal's highest filled level lies 0.17 eV below the valence-band top, and the hole gains up to 0.07 eV by exchange with itself.", "The remaining notes are on the crystal's structure and ground state.", "In r²SCAN+rVV10, a gap as narrow as this crystal's is often half the real one, or less."]}, "run_times": {"this_property": ["Our DFT code, r²SCAN single point, 2 runs (2 atoms): 3 s (8×8×8 k-mesh) and 7 s (5×5×5 k-mesh) on 4 vCPUs (Intel Xeon).", "Our DFT code, r²SCAN single point with band energies, 4 runs (2 atoms, 7×7×7 k-mesh): from 4 s (bands at 4 k-points) to 12 s (bands at 2 k-points) on 4 vCPUs (Intel Xeon), summing to 30 s.", "Our DFT code, HSE06 single point (2 atoms, 6×6×6 k-mesh): 5 s on 16 vCPUs (Intel Xeon).", "Our DFT code, HSE06 single point with band energies, 3 runs (2 atoms, 6×6×6 k-mesh, bands at 2 k-points): 9 to 46 s each on 16 vCPUs (Intel Xeon), summing to 65 s.", "Our DFT code, r²SCAN DFPT permittivity and Born charges with their ground state (2 atoms, 5×5×5 k-mesh): 37 s on 4 vCPUs (Intel Xeon).", "Our DFT code, r²SCAN DFPT Γ-point phonons with their ground state (2 atoms, 5×5×5 k-mesh): 40 s on 4 vCPUs (Intel Xeon).", "pydefect, finite-size charge corrections, 40 runs: 2 to 3 s each on 4 vCPUs, summing to 88 s.", "Our DFT code, HSE06 single point of the perfect supercell for the step to the valence-band top (54 atoms, 1 k-point): 20 s on 16 vCPUs (Intel Xeon).", "Our DFT code, HSE06 single point with band edges for the step to the valence-band top (2 atoms, 392 k-points): 8 s on 16 vCPUs (Intel Xeon).", "Its runs, timed or not, include those on the perfect crystal, and the semilocal search for the defect's structures."]}}